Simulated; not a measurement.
{"title": "The resistivity that dilute W adds to MoSi2", "method": "Plane-wave PAW DFT in our DFT code, at 570 eV with a Fermi–Dirac smearing of 0.1 eV. In a small cell of 81 sites, r²SCAN relaxed each defect from one or more shaken starts with no symmetry, and the lowest end was searched for lower electronic and magnetic states in each functional but LAK, which is run without spin, and only where r²SCAN finds no moment. A moment that gains under 0.01 eV is dropped. That form, and up to two within 0.2 eV of it, were then relaxed with their symmetry held in a large cell of 225 sites at the crystal's own lattice, which chose between them. The resistivity is that of a lone defect in the infinite metal, to all orders in the large cell's self-consistent potential (on 4×4×4 k-points), and is averaged over its equivalent sites and orientations. One at.% is one defect for each 100 of the crystal's atoms. PBEsol, RPBE and LAK take the same structure, scaled to their own volume of the crystal. It's the cold, dilute limit, with no phonons, clusters or Kondo effect, and with no spin–orbit coupling unless that is named.", "our tests": "In our r²SCAN tests on about ten symmetric defects in six good metals, a denser mesh or a smearing of 0.04 eV changed the resistivity by at most 2%, and a cell of half the size by at most 4% (or 5% for one very weak scatterer). On 28 impurities' places, about twice as many fresh starts of the same kinds found nothing lower by more than about 0.01 eV, but other kinds of start often did. The functionals' spread is no bound on the error. Where H, B, C, N, O, F, P, S, Cl or Ar stands for a host atom, it was also searched from farther off that site. That found a lower form or pair at about one site in five, as their records say. Other guests had that search only in a few roomy hosts. About 600 of the searched sites also had a wider search in VASP, which led to a still lower form or pair at about 4% of them, so some of the rest probably have one too.", "lab check": "This method passed its lab check on elemental metals. The main method differed from the measured residual resistivities of 67 solutes and vacancies, in 12 elemental metals, by 30% on average, where our limit for passing is 35%. The 6 vacancies were off by a factor of 1.6 on average (5 too high), and the 12 solutes in cobalt by a factor of 1.6 on average (11 too low). The worst was a magnetic solute, too low by a factor of 4.9 in r²SCAN, but within a quarter in three other functionals. The main method differed from 6 less certain values, among them Ru's only two, by a factor of 2.3 on average. We found no measurement for Rh, Ir or a compound.", "host": {"formula": "MoSi2", "structure": "C11b", "space group": "I4/mmm (139)", "a, b and c in r²SCAN, Å": [3.202, 3.202, 7.819]}, "defects": [{"defect": "W on the Mo site", "the added resistivity in the dilute limit, in µΩ·cm per at.%, as a mean over directions": {"r²SCAN": 0.594, "PBEsol": 0.557, "RPBE": 0.635, "LAK": 0.796}, "the methods' range, as % of their mean": 37, "that resistivity along each axis, in r²SCAN": {"a": 0.783, "c": 0.218}, "that resistivity from the small cell, in r²SCAN": {"relaxed": 0.548, "with the host's atoms left on their sites": 0.45, "relaxed, with spin–orbit coupling": 0.765}, "the relaxed defect, in r²SCAN": {"nearest atoms' distances from it, Å (and those of their sites in the perfect crystal)": ["8 Si at 2.61 (2.60)", "2 Si at 2.62 (2.62)", "4 Mo at 3.20 (3.20)"], "largest move of a host atom, Å": 0.0, "swelling of the crystal at a fixed number of sites, Å³, from the stress": 0.1, "Bader charge, e": 0.07, "host atoms' median Bader charges, e": {"Mo": 0.15, "Si": -0.08}}, "search": {"starts": 1}, "doubts": ["Some of these results are doubtful; see the notes after them."], "notes_on_the_results": {"doubts": ["Defects add very much in this crystal, as they do in semimetals. The value is only the slope at vanishing concentration, with the pure, cold crystal's Fermi level. A whole at.% would shift and blur the bands, and may add far less, as it may at room temperature.", "Spin–orbit coupling, which these values lack, raises the small cell's by 40%."]}}, {"defect": "W on the Si site", "the added resistivity in the dilute limit, in µΩ·cm per at.%, as a mean over directions": {"r²SCAN": 79.9, "PBEsol": 65.4, "RPBE": 70.2, "LAK": 100.0}, "the methods' range, as % of their mean": 44, "that resistivity along each axis, in r²SCAN": {"a": 93.6, "c": 52.5}, "that resistivity from the small cell, in r²SCAN": {"relaxed": 110.0, "with the host's atoms left on their sites": 127.0, "relaxed, with spin–orbit coupling": 117.0}, "the relaxed defect, in r²SCAN": {"nearest atoms' distances from it, Å (and those of their sites in the perfect crystal)": ["4 Mo at 2.62 (2.60)", "1 Mo at 2.62 (2.62)", "1 Si at 2.63 (2.57)", "4 Si at 2.69 (2.63)", "4 Si at 3.20 (3.20)"], "largest move of a host atom, Å": 0.06, "swelling of the crystal at a fixed number of sites, Å³, from the stress": 7.5, "Bader charge, e": 0.39, "host atoms' median Bader charges, e": {"Mo": 0.15, "Si": -0.08}}, "search": {"starts": 1}, "doubts": ["Some of these results are doubtful; see the notes after them."], "notes_on_the_results": {"doubts": ["Defects add very much in this crystal, as they do in semimetals. The value is only the slope at vanishing concentration, with the pure, cold crystal's Fermi level. A whole at.% would shift and blur the bands, and may add far less, as it may at room temperature.", "The small cell's value is 38% higher, so the large one's may not have converged.", "In r²SCAN, PBEsol, RPBE and LAK the program warns that the defect's disturbance fills the supercell."]}}], "where it sits": {"about": "Each place's energy over the lowest one's, in eV, with any host atom that it replaces returned to the crystal. Vibrations are left out, and this doesn't say how much dissolves. The energies depend on the host's chemical potentials, and are given at the two outer bounds, where one of its own point defects costs nothing. A compound that forms a second phase first can stop an eV or more short of either. A functional is left out if those defects lack it, or if in it they would form by themselves. A place that is lowest at both bounds is lowest at any composition, and otherwise these don't settle it.", "at the bound that is rich in Mo": {"on the Mo site": {"r²SCAN": 0.31, "PBEsol": 0.41, "RPBE": 0.37}, "on the Si site": {"r²SCAN": 0.0, "PBEsol": 0.0, "RPBE": 0.0}}, "at the bound that is rich in Si": {"on the Mo site": {"r²SCAN": 0.0, "PBEsol": 0.0, "RPBE": 0.0}, "on the Si site": {"r²SCAN": 8.54, "PBEsol": 8.22, "RPBE": 7.67}}, "halfway between those": {"on the Mo site": {"r²SCAN": 0.0, "PBEsol": 0.0, "RPBE": 0.0}, "on the Si site": {"r²SCAN": 4.12, "PBEsol": 3.9, "RPBE": 3.65}}}, "series": ["The resistivity of W in place of an atom in conductors for wiring (those whose own defects typically add over 60 µΩ·cm per at.%)", "The resistivity of foreign atoms on the Mo site of MoSi2", "The resistivity of foreign atoms on the Si site of MoSi2"], "structures, in r²SCAN": {"crystal": {"primitive vectors, Å": [[0.0, -3.2017, 0.0], [-3.2017, 0.0, 0.0], [1.6009, -1.6009, -3.9094]], "atoms, Å": ["Mo 0 0 0", "Si -1.6009 -1.6009 -1.288", "Si 0 -3.2017 -2.6215"], "supercell, in primitive vectors": [[0, 5, 0], [-5, 0, 0], [-4, 4, 3]]}, "W on the Mo site": {"place in the crystal, Å": [0.0, 0.0, 0.0], "nearest atoms, from there": ["W 0 0 0", "Si 1.603 1.603 1.289", "Si -1.603 1.603 1.289", "Si 1.603 -1.603 1.289", "Si -1.603 -1.603 1.289", "Si -1.603 1.603 -1.289", "Si 1.603 1.603 -1.289", "Si -1.603 -1.603 -1.289", "Si 1.603 -1.603 -1.289", "Si 0 0 2.621", "Si 0 0 -2.621", "Mo 0 -3.204 0", "Mo 0 3.204 0", "Mo -3.204 0 0", "Mo 3.204 0 0", "Si 0 3.203 2.621", "Si -3.203 0 2.621", "Si 3.203 0 2.621", "Si 0 -3.203 2.621", "Si 0 3.203 -2.621", "Si -3.203 0 -2.621", "Si 3.203 0 -2.621", "Si 0 -3.203 -2.621"]}, "W on the Si site": {"place in the crystal, Å": [-1.601, -1.601, -1.288], "nearest atoms, from there": ["W 0 0 0.003", "Mo 0 0 -2.612", "Mo 1.607 -1.607 1.304", "Mo -1.607 -1.607 1.304", "Mo 1.607 1.607 1.304", "Mo -1.607 1.607 1.304", "Si 0 0 2.634", "Si 1.638 1.638 -1.363", "Si -1.638 1.638 -1.363", "Si 1.638 -1.638 -1.363", "Si -1.638 -1.638 -1.363", "Si 0 -3.204 -0.016", "Si 0 3.204 -0.016", "Si -3.204 0 -0.016", "Si 3.204 0 -0.016", "Si 0 3.224 2.596", "Si 3.224 0 2.596", "Si -3.224 0 2.596", "Si 0 -3.224 2.596", "Mo 0 3.214 -2.633", "Mo -3.214 0 -2.633", "Mo 3.214 0 -2.633", "Mo 0 -3.214 -2.633"]}}, "run_times": ["r²SCAN relaxation of the perfect crystal in our DFT code (3 atoms): 12 s on 8 vCPUs (AMD EPYC).", "r²SCAN relaxations from several starts, without symmetry, in our DFT code, 2 runs (81 atoms): 249 to 417 s each on 16 vCPUs (AMD EPYC).", "r²SCAN search for lower electronic states in our DFT code, 2 runs (81 atoms): 283 to 318 s each on 16 vCPUs (AMD EPYC).", "PBEsol stresses of the perfect crystal, for its volume, in our DFT code (3 atoms): 15 s on 8 vCPUs (AMD EPYC).", "PBEsol search for lower electronic states in our DFT code, 2 runs (81 atoms): 112 to 129 s each on 16 vCPUs (AMD EPYC).", "RPBE stresses of the perfect crystal, for its volume, in our DFT code (3 atoms): 17 s on 8 vCPUs (AMD EPYC).", "RPBE search for lower electronic states in our DFT code, 2 runs (81 atoms): 89 to 133 s each on 16 vCPUs (AMD EPYC).", "r²SCAN relaxation in our DFT code, 2 runs (225 atoms): 66 to 227 s each on 16 vCPUs (AMD EPYC).", "r²SCAN residual resistivity in our DFT code, 6 runs (81 to 225 atoms): 57 to 379 s each on 16 vCPUs (AMD EPYC).", "PBEsol residual resistivity in our DFT code, 2 runs (225 atoms): 164 to 251 s each on 16 vCPUs (AMD EPYC).", "RPBE residual resistivity in our DFT code, 2 runs (225 atoms): 273 to 274 s each on 16 vCPUs (AMD EPYC).", "LAK stresses of the perfect crystal, for its volume, in our DFT code (3 atoms): 19 s on 8 vCPUs (AMD EPYC).", "LAK residual resistivity in our DFT code, 2 runs (225 atoms): 351 to 390 s each on 16 vCPUs (AMD EPYC).", "r²SCAN+SOC residual resistivity in our DFT code, 2 runs (81 atoms): 228 to 479 s each on 16 vCPUs (AMD EPYC).", "r²SCAN single point on the perfect supercell in our DFT code, 2 runs (81 to 225 atoms): 13 to 53 s each on 16 vCPUs (AMD EPYC).", "PBEsol single point on the perfect supercell in our DFT code (225 atoms): 41 s on 16 vCPUs (AMD EPYC).", "RPBE single point on the perfect supercell in our DFT code (225 atoms): 43 s on 16 vCPUs (AMD EPYC).", "r²SCAN stresses of the perfect crystal, for its volume, in our DFT code (3 atoms): 15 s on 8 vCPUs (AMD EPYC)."]}